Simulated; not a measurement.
{"formula": "CaSc2O4", "space_group": "Pnma", "property": "surface energy and band edges", "of": {"face": "(1 0 0)", "termination": "Ca, with O at 0.35 Å beneath it as cut"}, "method": {"name": "r²SCAN on a slab, with HSE06 for the band edges that are marked so", "program": "dft", "known_error": "In our tests on ten faces, ionisation energies were on average 0.4 eV off in HSE06 and 0.8 in r²SCAN, and up to 1.1 and 1.7 too low (MgO), and seven faces' affinities 0.3 and 0.4 eV off on average, and up to 0.9 and 1.2; the surface energy is untested."}, "notes": ["Those differ slightly, which adds to the error of any difference between the runs, and can by itself fail a check.", "The band edges are the crystal's own, and leave out the face's states in the gap.", "The cut parts a slightly buckled plane of atoms, and a face that ends in the whole plane can have very different values.", "The cut breaks 17.2 Ca–O (2.44 to 2.64 Å) and 5.7 Sc–O (2.13 Å) bonds per nm², for the two new faces together.", "The slab is bare and stoichiometric. A learned potential (PET-OMat) chose its cut and starting positions, from which r²SCAN relaxed it, with its middle held. A reconstruction may have been missed.", "The remaining notes are on the crystal's structure and ground state.", "The gap in r²SCAN is typically 20 to 30% too narrow, by our tests."], "caution": "Some of these results are doubtful; see the notes after them.", "structure": {"cell": {"a": 9.44, "b": 3.138, "c": 11.095}, "sites": [["Ca", "4c", 0.2443, 0.25, 0.1527], ["Sc", "4c", 0.0701, 0.25, 0.3876], ["Sc", "4c", 0.0802, 0.25, 0.893], ["O", "4c", 0.08, 0.25, 0.5756], ["O", "4c", 0.2923, 0.25, 0.8281], ["O", "4c", 0.3765, 0.25, 0.524], ["O", "4c", 0.4781, 0.25, 0.284]], "relaxed_in": "r²SCAN", "starting_structure": "a measured one from the Crystallography Open Database", "slab": {"atoms": 84, "thickness_A": 28.3, "surface_cell": {"a": 3.14, "b": 11.09, "gamma": 90.0}}}, "values": {"surface_energy_J_per_m2": 1.33, "ionisation_energy_eV": 4.79, "electron_affinity_eV": 0.76, "ionisation_energy_hse06_eV": 5.44, "electron_affinity_hse06_eV": 0.22, "gap_at_face_eV": 3.55, "empty_surface_states_below_conduction_bottom_eV": 0.48, "tensile_surface_stress_averaged_over_directions_N_per_m": -0.9, "outer_atoms_move_out_from_slab_middle_A": {"Ca": -0.29}}, "ground_state": {"method": "r²SCAN", "program": "dft", "energy_above_hull_meV_per_atom": 0, "magnetic_order": "none"}, "notes_on_the_results": {"notes": ["The lowest of the face's empty states lies only 1.24 eV under the vacuum level, and so may reach well outside the face."]}, "run_times": {"this_property": ["The learned potential PET-OMat, first guess at the structure, which DFT may not use (28 atoms): 9 s on 4 vCPUs (AMD EPYC).", "The learned potential PET-OMat, screening and relaxations of candidate slabs, 4 runs: from 79 s (at most 128 atoms, 1 face) to 11 min (at most 128 atoms, 13 faces) on 16 vCPUs, summing to 19 min.", "r²SCAN relaxation in a fixed cell, 5 runs (12 k-points, cell with vacuum): from 28 s (28 atoms, 6 steps) to 82 s (84 atoms, 6 steps) on 16 vCPUs, summing to 4.0 min.", "r²SCAN single point, 6 runs: from 19 s (28 atoms, 8 k-points, cell with vacuum) to 58 s (56 atoms, 8 k-points, cell with vacuum) on 4 vCPUs, summing to 3.5 min.", "r²SCAN single point, 5 runs (cell with vacuum): from 19 s (56 atoms, 14 k-points) to 1.8 min (84 atoms, 14 k-points) on 16 vCPUs (AMD EPYC), summing to 4.3 min.", "r²SCAN single point with band energies, 2 runs (bands at 23 k-points, cell with vacuum): 60 s (56 atoms, 21 k-points) and 2.0 min (84 atoms, 14 k-points) on 16 vCPUs (AMD EPYC).", "r²SCAN single point with band energies (28 atoms, 24 k-points, bands at 1 k-point): 13 s on 4 vCPUs (AMD EPYC).", "HSE06 single point (28 atoms, 24 k-points): 17 s on 16 vCPUs (AMD EPYC).", "HSE06 single point, 2 runs (8 k-points, cell with vacuum): 3.2 min (28 atoms) and 22 min (56 atoms) on 16 vCPUs (AMD EPYC).", "Together these used 15 vCPU-hours.", "These runs were for 4 cuts of its faces together."]}}